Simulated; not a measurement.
{"formula": "Sr2BiGaTe5", "space_group": "Cmc2_1", "property": "band gap under pressure", "method": {"name": "r²SCAN+rVV10, from cells of slightly less and more volume with the shape and atoms relaxed, at 0 K", "program": "dft", "known_error": "In our tests of r²SCAN on nine mostly stiff crystals without moments, the gap's dE/d ln V was on average 1.0 eV from the measured one and its dE/dP 7 meV per GPa, though a soft crystal's error per GPa can be many times that."}, "notes": ["The remaining notes are on the crystal's structure and ground state.", "The ground state's two gaps alone don't show whether spin–orbit coupling has inverted the bands.", "Without spin–orbit coupling, the gap in r²SCAN+rVV10 of a compound of Pb, Bi or Po can be far wider than the real one, as it is in PbTe and Bi₂Te₃.", "With spin–orbit coupling a gap in r²SCAN+rVV10 is usually too narrow, unless the bands are inverted, so it needn't be nearer the real one than the gap without."], "caution": "Some of these results are doubtful; see the notes after them.", "structure": {"cell": {"a": 4.391, "b": 19.922, "c": 13.756}, "sites": [["Sr", "4a", 0, 0.1132, 0], ["Sr", "4a", 0, 0.1246, 0.3605], ["Bi", "4a", 0, 0.2079, 0.656], ["Ga", "4a", 0, 0.4403, 0.253], ["Te", "4a", 0, 0.0409, 0.6427], ["Te", "4a", 0, 0.2849, 1.0008], ["Te", "4a", 0, 0.3149, 0.3212], ["Te", "4a", 0, 0.3567, 0.6786], ["Te", "4a", 0, 0.4957, 0.9163]], "relaxed_in": "r²SCAN+rVV10", "starting_structure": "a calculated one from the Alexandria database"}, "values": {"gap_slope_with_pressure_meV_per_GPa": -10.1, "gap_slope_with_log_volume_eV": 0.36, "least_direct_gap_slope_with_log_volume_eV": 0.64, "hydrostatic_bulk_modulus_GPa": 35.6}, "ground_state": {"method": "r²SCAN+rVV10", "program": "dft", "energy_above_hull_meV_per_atom": 14, "band_gap_eV": 0.87, "band_gap_with_spin_orbit_eV": 0.74, "magnetic_order": "none"}, "notes_on_the_results": {"notes": ["With 2% less and more volume (steps of 0.02 in ln V), and the shape and atoms relaxed, the pressure changes by +0.75 and −0.68 GPa, which is a bulk modulus of 35.6 GPa. Each 1% of volume changes a by 0.23%, b by 0.43% and c by 0.34%.", "The r²SCAN+rVV10 gap changes by −7 meV when squeezed and by +7 meV when stretched, so dE/d ln V is 0.36 eV and dE/dP is −10.1 meV per GPa.", "The least direct gap changes by −13 meV when squeezed and by +13 meV when stretched, so its dE/d ln V is 0.64 eV and its dE/dP is −17.9 meV per GPa.", "A slope of under 1 eV in the volume is within the method's error, so even its sign is unsure.", "Spin–orbit coupling may invert the bands, and these values, which leave it out, could then be far off."]}, "run_times": {"this_property": ["r²SCAN+rVV10 relaxation in a fixed cell, 8 runs (18 atoms, 80 k-points): from 32 s (3 steps) to 1.9 min (6 steps) on 16 vCPUs, summing to 7.5 min.", "r²SCAN+rVV10 single point with band energies, 3 runs (18 atoms, 80 k-points, bands at 22 k-points): 22 to 29 s each on 16 vCPUs (AMD EPYC), summing to 74 s.", "Together these used 2.3 vCPU-hours."]}}